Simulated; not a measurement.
{"formula": "Ba2GaHP4O14", "space_group": "P-1", "property": "electric field gradients and quadrupole couplings", "method": {"name": "r²SCAN", "program": "dft", "known_error": "In our tests on 74 crystals, 83 quadrupole couplings of various elements lay typically 10% from the measured ones, and within 25% four times in five, though small ones can be far off."}, "notes": ["The gradients are for atoms at rest. Vzz is the tensor's principal value of largest size. A coupling is the size of eQVzz/h, for the isotope's tabulated quadrupole moment Q (Stone, IAEA, INDC(NDS)-0833, 2021). A site's number counts its element's sites in the structure's order.", "Our tests had no ²H. Where water or a CH₃, NH₃ or NH₄ group turns, a measured coupling is an average, and can be far smaller.", "The remaining notes are on the crystal's structure and ground state.", "The gap in r²SCAN is typically 20 to 30% too narrow, by our tests."], "caution": "Some of these results are doubtful; see the notes after them.", "values": {"sites": {"Ba": {"Vzz_1e21_V_per_m2": 5.61, "asymmetry": 0.7, "isotope": "137Ba", "quadrupole_coupling_size_MHz": 32.0, "highest_NQR_line_MHz": 17.3}, "Ga": {"Vzz_1e21_V_per_m2": -1.04, "asymmetry": 0.81, "Vzz_axis": "at 21° to its shortest bond (to O)", "isotope": "69Ga", "quadrupole_coupling_size_MHz": 4.32, "highest_NQR_line_MHz": 2.38}, "H": {"Vzz_1e21_V_per_m2": 0.49, "asymmetry": 0.59, "isotope": "2H", "quadrupole_coupling_size_MHz": 0.034, "highest_NQR_line_MHz": 0.03}, "P1": {"Vzz_1e21_V_per_m2": 5.98, "asymmetry": 0.34}, "P2": {"Vzz_1e21_V_per_m2": 5.37, "asymmetry": 0.34}, "O1": {"Vzz_1e21_V_per_m2": 10.7, "asymmetry": 0.53, "isotope": "17O", "quadrupole_coupling_size_MHz": 6.63, "highest_NQR_line_MHz": 1.89}, "O2": {"Vzz_1e21_V_per_m2": 9.55, "asymmetry": 0.41, "isotope": "17O", "quadrupole_coupling_size_MHz": 5.91, "highest_NQR_line_MHz": 1.72}, "O3": {"Vzz_1e21_V_per_m2": 9.24, "asymmetry": 0.44, "isotope": "17O", "quadrupole_coupling_size_MHz": 5.72, "highest_NQR_line_MHz": 1.66}, "O4": {"Vzz_1e21_V_per_m2": 9.62, "asymmetry": 0.61, "isotope": "17O", "quadrupole_coupling_size_MHz": 5.96, "highest_NQR_line_MHz": 1.68}, "O5": {"Vzz_1e21_V_per_m2": 8.36, "asymmetry": 0.14, "isotope": "17O", "quadrupole_coupling_size_MHz": 5.18, "highest_NQR_line_MHz": 1.55}, "O6": {"Vzz_1e21_V_per_m2": 7.61, "asymmetry": 0.15, "isotope": "17O", "quadrupole_coupling_size_MHz": 4.71, "highest_NQR_line_MHz": 1.41}, "O7": {"Vzz_1e21_V_per_m2": 13.4, "asymmetry": 0.35, "isotope": "17O", "quadrupole_coupling_size_MHz": 8.31, "highest_NQR_line_MHz": 2.44}}}, "structure": {"cell": {"a": 4.796, "b": 7.635, "c": 8.546, "alpha": 107.99, "beta": 97.06, "gamma": 106.26}, "sites": [["Ba", "2i", 0.1582, 0.4728, 0.7411], ["Ga", "1a", 0, 0, 0], ["H", "1b", 0, 0, 0.5], ["P", "2i", 0.3757, 0.1698, 0.375], ["P", "2i", 0.4491, 0.8165, 0.1383], ["O", "2i", 0.1546, 0.1482, 0.4888], ["O", "2i", 0.2235, 0.1316, 0.8682], ["O", "2i", 0.2552, 0.2031, 0.2158], ["O", "2i", 0.2559, 0.8387, 0.9945], ["O", "2i", 0.3317, 0.671, 0.5304], ["O", "2i", 0.3357, 0.6119, 0.1401], ["O", "2i", 0.4176, 0.9586, 0.3131]], "relaxed_in": "r²SCAN", "starting_structure": "a measured one from the Crystallography Open Database"}, "ground_state": {"method": "r²SCAN", "program": "dft", "energy_above_hull_meV_per_atom": 0, "magnetic_order": "none"}, "notes_on_the_results": {"notes": ["By Löwdin's projections, Ga's p orbital along the axis of Vzz holds 0.42 electrons, and the two across it 0.42 each on average. These counts move charge from anions to cations, so they compare only between sites with like neighbours, and to about 0.03 electron. In our tests an imbalance of under 0.2 electron followed the gradient poorly.", "Where the asymmetry is near 1, Vzz's sign and axis say little."]}, "run_times": {"this_property": ["r²SCAN single point with electric field gradients (22 atoms, 160 k-points): 10 s on 16 vCPUs (AMD EPYC).", "r²SCAN single point (22 atoms, 160 k-points): 21 s on 16 vCPUs (AMD EPYC).", "Together these used 8.3 vCPU-minutes."]}}